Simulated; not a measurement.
{"formula": "Cu8GeS6", "space_group": "Pmn2_1", "property": "band gap", "method": {"name": "HSE06, without phonons or spin–orbit coupling, but for the values that name the coupling", "program": "dft", "known_error": "In our tests on 80 compounds of Cu or Ag, HSE06 missed the measured gap by 0.35 eV on average, and was usually too narrow."}, "structure": {"cell": {"a": 7.007, "b": 6.947, "c": 9.765}, "sites": [["Cu", "2a", 0, 0.1096, 0], ["Cu", "2a", 0, 0.1993, 0.4339], ["Cu", "4b", 0.208, 0.6239, 0.8316], ["Cu", "4b", 0.2348, 0.665, 0.1076], ["Cu", "4b", 0.205, 0.0188, 0.2298], ["Ge", "2a", 0, 0.7482, 0.4828], ["S", "2a", 0, 0.2784, 0.2153], ["S", "2a", 0, 0.512, 0.6352], ["S", "2a", 0, 0.7776, 0.9808], ["S", "2a", 0, 1.0043, 0.6155], ["S", "4b", 0.2396, 0.258, 0.8597]], "relaxed_in": "r²SCAN", "starting_structure": "a measured one from the Crystallography Open Database"}, "values": {"band_gap_eV": 1.81, "gap_type": "direct", "valence_top_at": "Γ", "conduction_bottom_at": "Γ", "least_direct_gap_eV": 1.81, "band_gap_with_spin_orbit_eV": 1.8}, "ground_state": {"method": "r²SCAN", "program": "dft", "energy_above_hull_meV_per_atom": 71, "band_gap_eV": 0.99, "magnetic_order": "none"}, "notes_on_the_results": {"notes": ["The gap with spin–orbit coupling is HSE06's, less the 0.01 eV that the coupling takes from the gap in r²SCAN on this structure."]}, "run_times": {"this_property": ["HSE06 single point with band energies (30 atoms, 32 k-points, bands at 1 k-point): 1.7 min on 32 vCPUs (AMD EPYC).", "r²SCAN+SOC single point with band energies (30 atoms, 36 k-points, with a search for the band edges over many further k-points): 4.2 min on 16 vCPUs (AMD EPYC).", "Together these used 2.0 vCPU-hours.", "Of these, the runs added for a study of the band edges with spin–orbit coupling (methods run: r²SCAN+SOC) used 68 vCPU-minutes.", "A calculation may also rest on runs that weren't added for it."]}}